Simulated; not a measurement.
{"formula": "RbU(PO4)2", "space_group": "P-3m1", "property": "relaxed structure and formation energy", "method": {"name": "r²SCAN+U (U = 1 eV on uranium)", "program": "dft", "known_error": "On oxides and halides of Ce and uranium in our tests, it missed measured formation enthalpies by 0.04 eV per atom on average."}, "notes": ["A learned potential took the relaxation's first steps, and DFT finished it. No distortion of lower symmetry was looked for, except any that an order of spins or orbitals brings, so the crystal may be unstable against one.", "The values with spin–orbit coupling rest on a further run, with no atom moved and the spins started along c. All the others leave it out.", "The hull is built from a list of measured and predicted phases of these elements, in the same method. Most of those were relaxed by a learned potential and then loosely by DFT, which in a few left the potential's cell as it was.", "The energies of the metals with a U, and of O₂, F₂ and Cl₂, each have a shift that is fitted to measured formation enthalpies.", "A label such as O1 counts that element's sites, in the structure's order.", "Our list of phases has no other structure of this formula, so none was compared.", "The moments on uranium are the spins alone, without the orbital moment, which opposes the spin and is usually as large or larger. The real moments on uranium, and their order, may be quite different, or they may vanish.", "Uranium has no stable isotope, so this crystal is radioactive.", "The formation energy isn't corrected for spin–orbit coupling.", "In our tests on UO₂, CeO₂ and CeF₃, the gap in r²SCAN+U was about 1 to 3 eV too narrow (against the measured gaps in Chen and Kaltsoyannis, J. Phys. Chem. C 126, 11426, 2022; Lukens et al., Chemical Science, 2023; and Itoh et al., Journal of Luminescence, 2009).", "With spin–orbit coupling a gap in r²SCAN+U is usually too narrow, so it needn't be nearer the real one than the gap without.", "r²SCAN+U can choose the wrong magnetic order, or give one to a crystal that really has none."], "caution": "Some of these results are doubtful; see the notes after them.", "structure": {"cell": {"a": 5.452, "c": 8.292}, "sites": [["Rb", "1a", 0, 0, 0], ["U", "1b", 0, 0, 0.5], ["P", "2d", "1/3", "2/3", 0.271], ["O", "2d", "1/3", "2/3", 0.0931], ["O", "6i", 0.1813, 0.8187, 0.3455]], "relaxed_in": "r²SCAN+U (U = 1 eV on uranium)", "before_relaxation": {"source": "a calculated one from the Alexandria database", "space_group": "P-3m1", "cell": {"a": 5.493, "c": 8.625}, "sites": [["Rb", "1a", 0, 0, 0], ["U", "1b", 0, 0, 0.5], ["P", "2d", "1/3", "2/3", 0.2796], ["O", "2d", "1/3", "2/3", 0.1068], ["O", "6i", 0.1812, 0.8188, 0.3518]]}}, "values": {"formation_energy_eV_per_atom": -2.823, "energy_above_hull_meV_per_atom": 11, "band_gap_eV": 2.63, "gap_is_direct": true, "least_direct_gap_eV": 2.63, "density_g_per_cm3": 3.99, "volume_Å3_per_atom": 17.79, "magnetic_order": "ferromagnetic", "kind_of_order_is_decided_in_this_method": false, "net_moment_μB_per_formula_unit": 1.0, "band_gap_with_spin_orbit_eV": 2.34, "dimensions_of_bonding": 3, "is_polar": false, "nearest_neighbours_Å": {"P–O": 1.48, "U–O": 2.14, "Rb–O": 3.24}, "neighbours": {"Rb": "12 O (6 at 3.24 and 6 at 3.34 Å)", "U": "6 O at 2.14 Å [UO₆ octahedron]", "P": "4 O (1 at 1.48 and 3 at 1.56 Å)", "O1": "1 P at 1.48 Å and 3 Rb at 3.24 Å", "O2": "1 P at 1.56 Å, 1 U at 2.14 Å and 1 Rb at 3.34 Å"}, "lowest_mixture_of_other_formulas": [{"formula": "U2(PO4)3", "space_group": "R3c", "share_of_atoms": 0.472, "formation_energy_eV_per_atom": -2.959, "structure_is_by_analogy": true}, {"formula": "Rb2UO2(P2O7)", "space_group": "Pmmn", "share_of_atoms": 0.389, "formation_energy_eV_per_atom": -2.79, "structure_is_by_analogy": true}, {"formula": "RbPO3", "space_group": "P2_1/c", "share_of_atoms": 0.139, "formation_energy_eV_per_atom": -2.535, "structure_is_from": "the Materials Project"}], "energy_above_that_mixture_meV_per_atom": 11}, "notes_on_the_results": {"notes": ["Another state ties with parallel spins, which are shown by convention.", "The lowest orders that were compared lie within 1 meV per magnetic atom of each other, so in this method the crystal would order only below about 10 K, if at all, unless other pairs of spins couple more strongly.", "Through its 6 O, U shares corners with 6 P. Through its 4 O, P shares corners with 3 U. That count leaves out Rb.", "The formation energy is relative to bcc Rb, uranium's fitted energy, black P (measured enthalpies usually start from red P or else from white P, which lies higher) and O₂'s fitted energy.", "The magnetic order is undecided, since the lowest states are too close to rank with confidence.", "The gap depends on the order: in r²SCAN+U and on the same k-points, another state, with opposed spins and no net moment, has a gap that is 0.06 eV wider.", "Occupations of the f shells' natural orbitals, out of 1 for each spin, with U = 1 eV on uranium: U, majority 0.99, 0.21, 0.18 × 2, 0.09 × 2, 0.08 and minority 0.16, 0.14 × 2, 0.09 × 2, 0.08, 0.00. These 5f orbitals are found without spin–orbit coupling, which would mix them, so the real states are combinations of them.", "The electrons with a U may settle in several states, and this is the lowest that a search found in this cell.", "The band gap is direct, at L. Both edges of the gap belong to the majority spin. The valence bands are as high at K, to within 0.01 eV."]}, "run_times": {"relaxation_and_ground_state": ["The learned potential PET-OMat, first guess at the structure, which DFT may not use (12 atoms): 9 s on 4 vCPUs (AMD EPYC).", "r²SCAN+U single point, 9 runs: from 13 s (12 atoms, 36 k-points, spin-polarised, light settings) to 51 s (12 atoms, 240 k-points, spin-polarised) on 4 vCPUs (Intel Xeon), summing to 3.3 min.", "r²SCAN+U single point, 3 runs (24 atoms, spin-polarised): from 10 s (36 k-points, light settings) to 58 s (120 k-points) on 16 vCPUs (Intel Xeon), summing to 84 s.", "r²SCAN+U search for the lowest filling of the orbitals, 2 runs (12 atoms, 18 k-points, spin-polarised, light settings): 14 to 54 s each on 4 vCPUs (Intel Xeon).", "r²SCAN+U relaxation (12 atoms, 75 k-points, spin-polarised, 8 steps): 55 s on 16 vCPUs (Intel Xeon).", "r²SCAN+U single point with band energies, 2 runs (12 atoms, 240 k-points, spin-polarised): 18 s (bands at 22 k-points) and 22 s (bands at 40 k-points) on 16 vCPUs (Intel Xeon).", "r²SCAN+U single point with band energies (12 atoms, 36 k-points, bands at 13 k-points, spin-polarised): 30 s on 4 vCPUs (Intel Xeon).", "r²SCAN+U+SOC single point with band energies, 2 runs (12 atoms, 36 k-points): 39 s (bands at 13 k-points) and 3.4 min (with a search for the band edges over many further k-points) on 16 vCPUs (Intel Xeon).", "Together these used 2.2 vCPU-hours."]}}